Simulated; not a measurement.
{"formula": "La4N2S3", "space_group": "C2/m", "property": "spin–orbit splittings at the band edges", "method": {"name": "r²SCAN with spin–orbit coupling", "program": "dft", "known_error": "In our tests on 11 semiconductors with no atom heavier than tellurium, r²SCAN's split-off energies were typically 5% under the measured ones (in Carrier and Wei, arXiv:cond-mat/0403409), while its gaps are usually too narrow, and its spin splittings have had only one test against measurement (Sakano et al., arXiv:1205.3005)."}, "notes": ["The bands, and so the gap, were made self-consistent with spin–orbit coupling, with no atom moved.", "The crystal has an inversion, which with time reversal keeps every level twofold, so no band's spins are split.", "Coordinates of k are in the reciprocal axes of the conventional cell.", "The remaining notes are on the crystal's structure and ground state.", "The gap in r²SCAN+rVV10 is typically 20 to 30% too narrow, by our tests."], "caution": "The crystal's structure or ground state is in some doubt; see the notes after the results.", "structure": {"cell": {"a": 13.697, "b": 4.08, "c": 10.652, "beta": 131.17}, "sites": [["La", "4i", 0.2555, 0, 0.3609], ["La", "4i", 0.4365, 0, 0.1384], ["N", "4i", 0.349, 0, 0.6434], ["S", "2a", 0, 0, 0], ["S", "4i", 0.1597, 0, 0.7729]], "relaxed_in": "r²SCAN+rVV10", "starting_structure": "a calculated one from the Open Quantum Materials Database"}, "values": {"r²SCAN_gap_without_the_coupling_eV": 1.64, "r²SCAN_gap_with_the_coupling_eV": 1.64, "valence_top_at": "zone-boundary point k = (1, 0, −0.5)", "conduction_bottom_at": "zone-boundary point k = (1, 0, −1)", "valence_spin_splitting_meV": 0, "valence_spin_splitting_coefficient_α_eV_Å": 0, "conduction_spin_splitting_meV": 0, "conduction_spin_splitting_coefficient_α_eV_Å": 0}, "ground_state": {"method": "r²SCAN+rVV10", "program": "dft", "energy_above_hull_meV_per_atom": 15, "magnetic_order": "none"}, "notes_on_the_results": {"notes": ["Without the coupling, neither edge is a threefold level that lies clear of the other bands, so no split-off energy is given.", "The remaining notes are on the crystal's structure and ground state.", "The crystal lies 15 meV per atom above another structure of this formula, one from the Materials Project in space group Pnnm."]}, "run_times": {"this_property": ["r²SCAN single point, 2 runs (9 atoms): 8 s (48 k-points) and 16 s (180 k-points) on 4 vCPUs (AMD EPYC).", "r²SCAN single point with band energies, 2 runs (9 atoms, 48 k-points): 12 s (bands at 23 k-points) and 22 s (bands at 90 k-points) on 4 vCPUs (AMD EPYC).", "r²SCAN+SOC single point with band energies (9 atoms, 48 k-points, with a search for the band edges over many further k-points): 14 s on 16 vCPUs (AMD EPYC).", "Together these used 7.6 vCPU-minutes."]}}